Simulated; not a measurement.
{"property": "capture of carriers at a defect's level", "host": "silicon", "formula": "Si", "space_group": "Fd-3m", "defect": "Pt on a site of Si next to S on a site of Si", "symbol": "Pt_Si–S_Si", "level": "(-1/-2)", "method": "Every value is calculated by DFT, and not measured, in our plane-wave PAW DFT code. Each is under its method's name: the screened hybrid HSE06; DD-r²SCAN, which is r²SCAN with a share of 1/ε∞ = 0.089 of unscreened exact exchange; the middle-range hybrid HISS; or plain r²SCAN, whose gap is too narrow. The cell has 216 sites, on r²SCAN's lattice, with a shifted 2×2×2 k-mesh and smooth cutoffs centred on 330 eV (HSE06 and HISS) and 570 eV (DD-r²SCAN and r²SCAN). Each charge's start came from a search of many sites, shapes and spins in r²SCAN and HSE06, on an earlier build. HSE06 relaxed those starts. To find two states that a downhill path joins, one charge's structure is then given the other charge and relaxed. Each method relaxed both states at those spins, and followed each along the line through the minima, with closed shells kept unpolarised. Lower electronic states were searched for at both minima's structures, and not at the other points. The points take a looser SCF tolerance than the default, which moved a test's energy by under 0.2 meV. Where the carrier leaves its orbital on the defect, the difference of the two curves is extended as a straight line. Levels have Kumagai and Oba's correction (Phys. Rev. B 89, 195205), and count from that method's own band edges. Cross-sections follow Alkauskas, Yan and Van de Walle (Phys. Rev. B 90, 075202), on each method's anharmonic curves. All take HSE06's electron–phonon coupling with the bands within 26 meV of the edge, uncorrected for the cell's charge, and a point charge's Sommerfeld factor at HSE06's harmonic mean mass. That analysis is by our own code. There is no spin–orbit coupling, dispersion term, vibrational entropy or narrowing of the gap by vibrations.", "lab_check": {"result": "This kind missed most of the marks that were set before it was compared with measurements. Only its levels passed. The figures are HSE06's, mostly for Si, Ge and GaN, and no gate oxide or silicon nitride was checked.", "levels": "Passed in HSE06 and DD-r²SCAN, and missed in the other two. 55 of 57 were found, and missed by 0.13 eV on average (10% of the gap), and by up to 0.67. DD-r²SCAN's missed by 0.13, HISS's by 0.18 and r²SCAN's by 0.28. Differences within a host missed by 0.14 eV, which is 90% of their mean size, though those over 0.2 eV had the right sign in 93% of pairs. The only three in oxides (Ga₂O₃ and ZnO) were all about 0.4 eV too shallow (34 to 71% of their depth). HSE06's gaps of GaN and AlN are 8% too narrow, and the other hybrids' 5 to 16% too wide. Oxides' gaps may be further off.", "relaxation_energies": "Missed. 20 were too large by 0.17 eV on average (53% of the measured mean), as an offset and not a factor, and the other hybrids' were larger still. In GaN about 0.07 eV of that comes from how the measured ones are defined. Changes within a host were good to 28%, and those over 0.1 eV had the right sign in 96% of pairs. Ten phonon energies were 37% too low, largely as they leave out the ions beyond the cell.", "light": "Missed. All 16 energies were too low, by 0.45 eV on average (17%; DD-r²SCAN's missed by 12% and HISS's by 11%) and by up to 1.3 in ZnO, though changes over 0.2 eV within a host all had the right sign. Ten widths in GaN were within 11% on average, but their order was unreliable.", "cross_sections": "Missed badly. 30 of 44 got a value. The 16 that release under three times their relaxation energy were off by a median factor of 10, and by up to 10⁵. The other 14 were off by a median factor of about 6,000, and by up to 10¹⁰ or more, nearly all too low, as were all 7 at attractive centres.", "barriers": "Missed. The cross-sections' own had a value for only 11, which missed by 0.02 eV on average, or as much as their size. Of the 16 classical barriers on the curves, 8 were under 0.1 eV, and the rest were 0.12 to 2.3 eV. So a high barrier or a small cross-section here doesn't show that the real capture is slow."}, "known_error": "A random sample, of 69 levels of 25 defects, was repeated in HSE06 in a cell about twice as large, at one k-point. In gaps over 2 eV the levels moved by 0.3% of the gap on average, the relaxation energies by 1.5% of their mean and the barriers by 5% of theirs. In narrower gaps those were 1.3%, 7% and 27%, the last mostly in a few cases. Cross-sections typically moved under twofold, but at worst by over 10⁵ (in Ge). By the later, fuller set of those repeats, about one in nine distances between the minima, and one in seven Huang–Rhys factors, moved by 10% or more. Searching 26 crossings in all coordinates changed their barriers by about 20% of their mean, and lowered 5 by over 0.1 eV. In a small cell, VASP's HSE06 repeated 172 sums of the two relaxation energies to 0.3% of their mean in the wider gaps, and to 0.5% in the narrower. In one more it ended in another electronic state, and was 55% higher. A barrier that rests on an extended curve is rough. Searching 61 defects again, with three times the random moves, found a lower state at 7 of their 183 stable charges (4%).", "definitions": "Q is the mass-weighted distance along the straight line from the higher charge's minimum (x = 0) to the lower's (x = 1). A charge's relaxation energy is its energy at the other's structure above its own minimum. Its phonon energy is from the cell's curvature along Q about that minimum, and its Huang–Rhys factor counts the phonons in its relaxation. A barrier on the curves is the least classical energy at which the two states meet, with the carrier at its band's edge. Tunnelling or a crossing off the line can make a real activation energy far lower, and a repulsive centre's field adds to it. Marcus's is (released − λ)²/4λ, for the mean relaxation energy λ, where the two are within twofold. A capture is inverted if it releases more than the final charge's relaxation energy. Light's energies are vertical ones, between the level and that band's edge. They're given where they lie in the gap and both charges keep the carrier on the defect, and don't show that it glows. A width is at half height, for a Gaussian. It takes one vibration along the line for all those in the cell, and so is narrower than they would give wherever soft and stiff ones both take part. A cross-section is for direct capture by many phonons alone, into one final structure, and is the coefficient over √(3kT/m), with the density-of-states mass. It leaves out capture through excited or hydrogen-like states, other vibrations, Auger capture and light, so a real one can be far larger. The carrier is taken to be in its band, though many oxides trap holes by themselves. A host's atom between the sites, with an empty site beside it, has sometimes just swung aside by about 1 Å, with its bonds whole. A small v is a vacancy.", "notes_with_values_in_HSE06_unless_they_name_another_method": ["Some of these results are doubtful; see the notes after them."], "band_gap_eV": {"HSE06": 1.14, "DD-r²SCAN": 1.15, "HISS": 1.42, "r²SCAN": 0.77}, "level_above_valence_band_eV": {"HSE06": 0.33, "DD-r²SCAN": 0.36, "HISS": 0.53, "r²SCAN": 0.2}, "distance_between_the_minima_u½Å": {"HSE06": 2.75, "DD-r²SCAN": 3.09, "HISS": 4.96, "r²SCAN": 2.46}, "longest_move_of_an_atom_Å": {"HSE06": 0.15, "DD-r²SCAN": 0.16, "HISS": 0.45, "r²SCAN": 0.13}, "states": [{"charge": -1, "net_spin_μB": 1, "structure_in_HSE06": "One S lies between the sites, with 2 Si at 2.12 to 2.14 Å. One Pt lies 0.78 Å from a 4-fold site of Si, with 6 Si at 2.43 to 2.93 Å. A 4-fold site of Si is empty, 2.00 Å from the S and 1.58 Å from the Pt. Those two atoms are 3.42 Å apart. Of the host's other atoms, these have drawn apart: Si–Si from 2.36 to 3.71 Å.", "relaxation_is_a_rough_one_from_an_extended_curve_in": "DD-r²SCAN and r²SCAN", "relaxation_energy_eV": {"HSE06": 0.09, "DD-r²SCAN": 0.1, "HISS": 0.2, "r²SCAN": 0.08}, "phonon_energy_meV": {"HSE06": 11, "DD-r²SCAN": 10, "HISS": 11, "r²SCAN": 8}, "Huang_Rhys_factor": {"HSE06": 8.9, "DD-r²SCAN": 11.0, "HISS": 17.0, "r²SCAN": 9.4}}, {"charge": -2, "net_spin_μB": 0, "structure_in_HSE06": "One S lies between the sites, with 2 Si at 2.10 to 2.12 Å. One Pt lies 0.91 Å from a 4-fold site of Si, with 6 Si at 2.41 to 2.71 Å. A 4-fold site of Si is empty, 2.09 Å from the S and 1.45 Å from the Pt. Those two atoms are 3.39 Å apart. Of the host's other atoms, these have drawn apart: Si–Si from 2.36 to 3.73 Å.", "relaxation_energy_eV": {"HSE06": 0.17, "DD-r²SCAN": 0.18, "HISS": 0.4, "r²SCAN": 0.12}, "phonon_energy_meV": {"HSE06": 15, "DD-r²SCAN": 14, "HISS": 15, "r²SCAN": 14}, "Huang_Rhys_factor": {"HSE06": 11.0, "DD-r²SCAN": 13.0, "HISS": 28.0, "r²SCAN": 8.5}}], "electron_capture": {"reaction": "Pt_Si–S_Si(-1) + e⁻ → Pt_Si–S_Si(-2)", "centre": "repulsive", "energy_released_eV": {"HSE06": 0.81, "DD-r²SCAN": 0.79, "HISS": 0.89, "r²SCAN": 0.57}, "barrier_rests_on_an_extended_curve_in": "r²SCAN", "barrier_on_the_curves_eV": {"HSE06": 0.49, "DD-r²SCAN": 0.48, "HISS": 0.35, "r²SCAN": 0.25}, "Marcus's_barrier_eV": {"HSE06": 0.87, "DD-r²SCAN": 0.73, "r²SCAN": 0.58}, "emitted_light_eV": {"HSE06": 0.64, "DD-r²SCAN": 0.61, "HISS": 0.49, "r²SCAN": 0.46}, "its_width_at_0_K_eV": {"HSE06": 0.12, "DD-r²SCAN": 0.12, "HISS": 0.15, "r²SCAN": 0.1}, "absorbed_light_that_frees_the_carrier_eV": {"HSE06": 0.9, "HISS": 1.09}, "doubts_on_the_cross_section": "In HSE06 the capture releases over three times its relaxation energy, where one vibration gives far too little, and other routes usually take over.", "direct_multiphonon_cross_section_at_300_K_cm²": {"HSE06": 7.1e-24, "DD-r²SCAN": 9.5e-24, "r²SCAN": 1e-20}, "its_range_among_the_hybrids_in_decades": 0.1, "in_HSE06": {"coupling_eV_per_u½Å": 0.0044, "coupling_taken_at": "Pt_Si–S_Si(-1)", "Sommerfeld_factor_at_300_K": 0.034, "coefficient_at_300_K_cm³_per_s": 1.5e-16, "cross_section_cm²": {"150 K": "under 1e-24", "450 K": 1.3e-21}, "its_activation_energy_near_300_K_eV": 0.38}}, "hole_capture": {"reaction": "Pt_Si–S_Si(-2) + h⁺ → Pt_Si–S_Si(-1)", "centre": "attractive", "energy_released_eV": {"HSE06": 0.33, "DD-r²SCAN": 0.36, "HISS": 0.53, "r²SCAN": 0.2}, "barrier_rests_on_an_extended_curve_in": "HSE06, DD-r²SCAN, HISS and r²SCAN", "barrier_on_the_curves_eV": {"HSE06": "0.2 to 0.5, by where the extension begins", "DD-r²SCAN": "0.2 to 0.3, by where the extension begins", "HISS": "0.4 to 1.4, by where the extension begins", "r²SCAN": 0.06}, "Marcus's_barrier_eV": {"HSE06": 0.07, "DD-r²SCAN": 0.08, "r²SCAN": 0.03}, "emitted_light_eV": {"HSE06": 0.24, "HISS": 0.33}, "its_width_at_0_K_eV": {"HSE06": 0.06, "HISS": 0.06}, "absorbed_light_that_frees_the_carrier_eV": {"HSE06": 0.5, "DD-r²SCAN": 0.54, "HISS": 0.93, "r²SCAN": 0.32}, "doubts_on_the_cross_section": "An attractive centre often captures much faster through its hydrogen-like states.", "direct_multiphonon_cross_section_at_300_K_cm²": {"r²SCAN": 2e-15}, "in_HSE06": {"coupling_eV_per_u½Å": 0.0022, "coupling_taken_at": "Pt_Si–S_Si(-1)", "Sommerfeld_factor_at_300_K": 14.0}}, "agreement_between_methods": {"the_level_lies": {"in the gap's lower half": "HSE06, DD-r²SCAN, HISS and r²SCAN"}, "the_electron's_capture_is": {"inverted": "HSE06, DD-r²SCAN, HISS and r²SCAN"}, "the_hole's_capture_is": {"inverted": "HSE06, DD-r²SCAN, HISS and r²SCAN"}, "range_of_λ_among_the_hybrids_as_percent_of_its_mean": 87}, "atoms_in_HSE06": {"orbital_that_takes_the_carrier": "By Löwdin's projections at x = 0.5 and one k-point, which can make like atoms differ, it has 10% on Si2 (mostly p), 9% on Si1 (mostly p), 9% on Si5 (mostly p), 9% on Si6 (mostly p) and 8% on S1 (mostly p), and 13% on the half of the atoms that is furthest from the defect.", "bonds_and_near_distances_that_change_most_Å_from_-1_to_-2": ["Si2–Pt1 2.933 → 2.705", "Si1–Pt1 2.928 → 2.704", "Si2–Si8 2.449 → 2.498", "Si9–Si1 2.450 → 2.498", "Si5–Pt1 2.439 → 2.479", "Si6–Pt1 2.439 → 2.479"], "columns": "atom | place at x = 0, in Å from the defect's middle | move to x = 1, in Å | moments at x = 0 and 1, in μB", "nearest_atoms": ["S1 | 1.24 1.24 0.38 | 0.06 0.06 -0.03 | 0.07 0.00", "Pt1 | -1.06 -1.06 -0.67 | 0.05 0.05 0.11 | 0.09 0.00", "Si1 | 0.92 -1.48 1.45 | -0.06 -0.06 -0.12 | 0.09 0.00", "Si2 | -1.48 0.92 1.45 | -0.06 -0.07 -0.12 | 0.09 0.00", "Si3 | 0.55 0.55 -1.50 | 0.02 0.02 0.03 | 0.01 0.00", "Si4 | 2.75 2.75 0.53 | 0.05 0.05 0.01 | 0.01 0.00", "Si5 | -0.24 -2.70 -2.29 | 0.02 0.01 0.08 | 0.06 0.00", "Si6 | -2.70 -0.24 -2.29 | 0.01 0.02 0.08 | 0.06 0.00", "Si7 | -2.69 -2.69 0.23 | 0.02 0.02 0.04 | 0.01 0.00", "Si8 | -0.22 2.44 2.90 | -0.02 -0.05 -0.08 | 0.00 0.00", "Si9 | 2.44 -0.22 2.90 | -0.05 -0.02 -0.08 | 0.00 0.00"]}, "curves_in_HSE06": {"columns": "x | Q in u½Å | the cell's energy in eV above its own minimum, of Pt_Si–S_Si(-1) | of Pt_Si–S_Si(-2). Brackets mark a point that the curve leaves out, as one charge's electrons are changing their state there or before it, and a dash one that wasn't obtained.", "points": ["-4.58 | -12.60 | 2.618 | (3.886)", "-3.45 | -9.50 | 1.418 | 2.529", "-2.35 | -6.45 | 0.621 | 1.496", "-1.19 | -3.28 | 0.152 | 0.704", "0.00 | 0.00 | 0.000 | 0.170", "0.25 | 0.69 | 0.006 | 0.100", "0.50 | 1.37 | 0.024 | 0.046", "0.75 | 2.06 | 0.054 | 0.012", "1.00 | 2.75 | 0.094 | 0.000", "1.86 | 5.11 | (0.307) | 0.180", "2.52 | 6.93 | – | 0.655", "3.11 | 8.55 | – | 1.450", "3.67 | 10.09 | – | 2.648"]}, "host_crystal": {"primitive_cell_Å": ["0.0000 2.7221 -2.7221", "-2.7221 -2.7221 0.0000", "0.0000 2.7221 2.7221"], "supercell_matrix": [[-3, -6, -3], [-3, 0, 3], [-3, 0, -3]], "nearest_image_Å": 16.3, "means_over_directions_in_HSE06": {"optical_permittivity": 11.22, "static_permittivity": 11.2}, "masses_of_one_band_and_valley_in_HSE06": {"electron": {"density_of_states": 0.32, "harmonic_mean": 0.26}, "hole": {"density_of_states": 0.57, "harmonic_mean": 0.22}}}, "notes_on_the_results": {"notes_with_values_in_HSE06_unless_they_name_another_method": ["This Pt_Si–S_Si(-1) lies 0.48 eV above the lowest that was found at that charge, and so is metastable. The level between the two charges' lowest states is at 0.81 eV from the valence band's edge.", "In Pt_Si–S_Si(-1), S has left its site.", "Pt_Si–S_Si(-1) is never the lowest charge (a negative U), by at least 0.22 eV: 0 and -2 are equal at 1.03 eV from the valence band's edge.", "In Pt_Si–S_Si(-2), S has left its site.", "In HISS an atom ended over 0.25 Å from its start, so the values are for another structure than HSE06's."]}, "run_times": ["HSE06 relaxation and search for lower electronic states in our DFT code, 4 runs (216 atoms): 34 to 49 s each on one H100.", "HSE06 in our DFT code: both charges' relaxations, the points of both curves, and the searches for lower electronic states (216 atoms): 308 s on one H100.", "HSE06 relaxation of the perfect supercell, and band edges in the primitive cell, in our DFT code (216 atoms): 14 s on one H100.", "HSE06 electron–phonon couplings with the band edges in our DFT code (216 atoms): 186 s on one H100.", "DD-r²SCAN in our DFT code: both charges' relaxations, the points of both curves, and the searches for lower electronic states (216 atoms): 1,128 s on one H100.", "DD-r²SCAN relaxation of the perfect supercell, and band edges in the primitive cell, in our DFT code (216 atoms): 26 s on one H200.", "HISS in our DFT code: both charges' relaxations, the points of both curves, and the searches for lower electronic states (216 atoms): 387 s on one H100.", "HISS relaxation of the perfect supercell, and band edges in the primitive cell, in our DFT code (216 atoms): 37 s on one H200.", "r²SCAN in our DFT code: both charges' relaxations, the points of both curves, and the searches for lower electronic states (216 atoms): 6,408 s on 32 vCPUs (AMD EPYC 9755).", "r²SCAN relaxation of the perfect supercell, and band edges in the primitive cell, in our DFT code (216 atoms): 57 s on 32 vCPUs (AMD EPYC)."]}